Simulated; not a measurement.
{"formula": "V2MoTe6", "space_group": "C2/m", "property": "magnetic ordering temperature, exchange couplings and magnons", "method": {"name": "r²SCAN linear response, with a classical Monte Carlo", "program": "The DFT code and UppASD 6.0.2"}, "notes": ["The spins are turned slightly, with all the electrons free to relax, and the energy is mapped on E = −Σ J e·e over pairs of unit vectors, so a positive J favours parallel spins.", "The model leaves out anisotropy, which can hold a collinear order against a small gain.", "The Curie–Weiss temperature is much rougher than an ordering temperature, and can have the wrong sign where couplings compete.", "A coupling's neighbours are the number of such pairs that an atom of its first site has, on average.", "An element's sites are numbered as they come in the structure.", "The values leave out spin–orbit coupling.", "The remaining notes are on the crystal's structure and ground state.", "A non-collinear magnetic order, of which none was calculated, may be lower.", "r²SCAN+rVV10 can give a metal moments that are too large, or that the real one lacks, and can choose the wrong order."], "caution": "Some of these results are doubtful; see the notes after them.", "structure": {"cell": {"a": 14.607, "b": 3.665, "c": 9.171, "beta": 109.63}, "sites": [["V", "4i", 0.3556, 0, 0.6993], ["Mo", "2a", 0, 0, 0], ["Te", "4i", 0.0116, 0, 0.307], ["Te", "4i", 0.2931, 0, 0.3775], ["Te", "4i", 0.3546, 0, 0.9818]], "relaxed_in": "r²SCAN+rVV10", "starting_structure": "a calculated one from the Open Quantum Materials Database"}, "values": {"neel_temperature_K": null, "mean_field_temperature_K": null, "curie_weiss_temperature_K": -102, "model_keeps_the_order": false, "magnon_bandwidth_meV": null, "mean_spins_with_what_they_induce_μB": {"V": 1.19, "Mo": 1.33}, "chief_couplings": [{"pair": "V–Mo", "distance_Å": 3.39, "neighbours": 1, "spins": "opposed", "J_meV": -43.1}, {"pair": "V–Mo", "distance_Å": 3.39, "neighbours": 1, "spins": "parallel", "J_meV": 27.1}, {"pair": "V–Mo", "distance_Å": 6.19, "neighbours": 1, "spins": "opposed", "J_meV": 7.4}, {"pair": "V–Mo", "distance_Å": 6.19, "neighbours": 1, "spins": "parallel", "J_meV": 3.5}, {"pair": "V–Mo", "distance_Å": 6.65, "neighbours": 1, "spins": "parallel", "J_meV": 2.7}, {"pair": "V–V", "distance_Å": 3.66, "neighbours": 2, "spins": "opposed", "J_meV": -4.3}, {"pair": "V–V", "distance_Å": 4.32, "neighbours": 2, "spins": "half opposed", "J_meV": 12.6}, {"pair": "V–V", "distance_Å": 5.71, "neighbours": 1, "spins": "opposed", "J_meV": -7.3}, {"pair": "V–V", "distance_Å": 6.78, "neighbours": 1, "spins": "parallel", "J_meV": 5.7}, {"pair": "V–V", "distance_Å": 6.78, "neighbours": 1, "spins": "parallel", "J_meV": -3.8}, {"pair": "Mo–Mo", "distance_Å": 3.66, "neighbours": 2, "spins": "opposed", "J_meV": -37.7}]}, "ground_state": {"method": "r²SCAN+rVV10", "program": "dft", "energy_above_hull_meV_per_atom": 117, "magnetic_order": "antiferromagnetic"}, "notes_on_the_results": {"notes": ["In this calculation it is a metal. The moment on Te3 (0.10 μB) counts as induced, and not as a spin. Induced moments are by Hirshfeld's partitioning.", "All of one atom's couplings add up to: V +92.8, Mo +223 meV. In such a sum each counts as positive where it favours this order. The model fades them out between 12 and 24 Å, and each sum is of the faded ones, though the chief couplings are given whole. Pairs that the crystal's symmetry relates have different couplings in this order, which no Heisenberg model on a rigid lattice would give. One cause may be that the order strains the cell, so that the pairs' lengths differ from those listed by up to 0.04 Å. The couplings are therefore averaged, and then add up to: V +33.4, Mo +93.1 meV. In the model, parallel spins lie 38 meV per spin above this order, with the structure held.", "Cooled in UppASD, the model ends in a spiral or canted state, 0.89 meV per spin below this order. That gain is 3.2% of the cooled state's energy. In that state the V–Mo pairs at 3.39 Å that are parallel in this order have a mean cosine of −0.29, and the V–V pairs at 4.32 Å that are opposed in this order have a mean cosine of +0.86. That is for the averaged couplings. With those that were calculated, a small turn lowers this order's energy.", "In a classical Monte Carlo (UppASD) the cooled state orders at 79 K, against 333 K in mean field. Since that state isn't the collinear order that was calculated, neither of its temperatures is given as a value. Couplings from small turns may not hold so far from the calculated order, so they suggest only that turning some spins would lower it. Pairs with the small moments of V carry 85% of the couplings. Such moments change their size as they turn, which the model leaves out, so the temperatures are rough.", "The response is on a k-mesh of 245 points, with a smearing of 0.1 eV.", "A metal's distant couplings converge slowly. In our test on 142 metals of up to 16 atoms, by the force theorem, a k-mesh 1.5 times as fine, with the couplings faded out by 36 Å, changed the mean-field temperature by a median 1%. It changed those stiffnesses and magnon speeds that we would give as values by a median 3%, and one in ten by over 14%, and it reversed the order's stability against small turns in 9 of the metals.", "The remaining notes are on the crystal's structure and ground state.", "In its magnetic order, a distortion strains the crystal by up to 0.9% and shifts atoms by up to 0.03 Å, which is averaged out in the structure that is given."]}, "run_times": {"this_property": ["r²SCAN single point (18 atoms, 40 k-points, spin-polarised, light settings): 10 s on 16 vCPUs (AMD EPYC).", "r²SCAN single point with exchange couplings (18 atoms, 245 k-points, spin-polarised): 5.8 min on 60 vCPUs (Intel Xeon).", "UppASD, classical Heisenberg Monte Carlo temperature scan with the model's ground state (6 spins and 2,320 couplings per cell, supercells of some thousands of spins): 8.9 min on 2 vCPUs (AMD EPYC).", "Together these used 6.1 vCPU-hours."]}}